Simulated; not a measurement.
{"formula": "Ba5P2O2", "space_group": "Ima2", "property": "dielectric response", "method": {"name": "r²SCAN perturbation theory for the field, and r²SCAN+rVV10 finite displacements for the vibrations, at 0 K", "program": "dft", "known_error": "In our tests against measurements, in r²SCAN, electronic permittivities of main-group and closed-shell compounds were typically 4% too high (65 crystals), and static ones from 20 to 40 were 16% off (20, mostly measured at room temperature)."}, "notes": ["In our tests on crystals that have gaps under 1.5 eV and no Pb or Bi, the electronic permittivity was up to 40% off.", "The indices and the reflectance, at normal incidence, hold well below the gap and above the vibrations, and the polarisability is by Clausius and Mossotti's relation. A single permittivity is a mean over directions, and the single index and the reflectance follow from the mean electronic permittivity. The principal indices are listed lowest first, and the birefringence is their spread.", "Tensors have x along a and y in the plane of a and b, and a Born tensor is that of the atom at its site's listed position, with a row for each direction of the field. An element's sites are numbered in the structure's order.", "The listed frequencies are harmonic, at Γ and transverse, with each degenerate set given once. Stability away from Γ wasn't calculated.", "The static permittivity is for a cell that keeps its shape, so it leaves out any part from a piezoelectric strain.", "The remaining notes are on the crystal's structure and ground state.", "The gap in r²SCAN+rVV10 is typically 20 to 30% too narrow, by our tests."], "caution": "Some of these results are doubtful; see the notes after them.", "values": {"static_permittivity": 20.1, "electronic_permittivity": 6.26, "ionic_permittivity": 13.8, "refractive_index": 2.5, "principal_refractive_indices": [2.47, 2.487, 2.55], "birefringence": 0.079, "reflectance_below_the_gap": 0.184, "electronic_polarisability_Å3_per_formula_unit": 42.0, "static_permittivity_tensor": [[20.9, 0, 0], [0, 18.6, 0], [0, 0, 20.8]], "electronic_permittivity_tensor": [[6.1, 0, 0], [0, 6.5, 0], [0, 0, 6.18]], "born_charges_e": [{"site": "Ba1", "mean": 2.37, "tensor": [[2.7, 0, 0], [0, 2.13, -0.31], [0, -0.29, 2.29]]}, {"site": "Ba2", "mean": 2.54, "tensor": [[1.91, 0.01, 0.02], [0.05, 2.98, 0], [0.02, 0.14, 2.74]]}, {"site": "Ba3", "mean": 2.47, "tensor": [[2.7, -0.53, -0.23], [-0.66, 2.4, 0.05], [-0.17, 0, 2.31]]}, {"site": "P", "mean": -3.39, "tensor": [[-3.2, -0.1, -0.02], [-0.07, -3.55, 0.04], [-0.09, -0.08, -3.42]]}, {"site": "O1", "mean": -2.81, "tensor": [[-1.99, 0.04, 0], [-0.03, -3.25, 0], [0, 0, -3.18]]}, {"site": "O2", "mean": -2.81, "tensor": [[-3.54, 0, 0], [0, -2.53, 0.21], [0, 0.02, -2.36]]}], "infrared_active_frequencies_cm-1": [10, 44, 45, 49, 53, 55, 71, 73, 77, 80, 81, 87, 87, 97, 104, 108, 110, 112, 123, 128, 129, 137, 139, 141, 153, 164, 174, 181, 187, 189, 228, 231, 236, 240, 268, 300, 313, 364, 382], "permittivity_that_each_adds": [0.52, 0.09, 0.02, 0.0, 0.32, 0.03, 0.02, 0.29, 0.04, 0.04, 0.06, 0.74, 0.06, 0.06, 0.38, 0.23, 0.03, 0.06, 0.55, 0.54, 2.66, 0.8, 0.15, 0.01, 0.0, 2.59, 0.08, 1.19, 0.33, 0.0, 0.31, 0.25, 0.42, 0.38, 0.22, 0.05, 0.12, 0.22, 0.0], "other_optical_frequencies_cm-1": [49, 57, 65, 78, 87, 117, 155, 166, 173, 191, 339, 365], "highest_polar_longitudinal_frequency_cm-1": 392}, "structure": {"cell": {"a": 20.496, "b": 7.504, "c": 7.192}, "sites": [["Ba", "4b", 0.25, 0.1206, 0], ["Ba", "8c", 0.0138, 0.2443, 0.1445], ["Ba", "8c", 0.1409, 0.5624, 0.9267], ["P", "8c", 0.1085, 0.5199, 0.3866], ["O", "4a", 0, 0, 0.4008], ["O", "4b", 0.25, 0.0676, 0.3553]], "relaxed_in": "r²SCAN+rVV10", "starting_structure": "a calculated one from the Alexandria database"}, "ground_state": {"method": "r²SCAN+rVV10", "program": "dft", "energy_above_hull_meV_per_atom": 20, "magnetic_order": "none"}, "notes_on_the_results": {"notes": ["The least direct gap is only 1.48 eV in r²SCAN+rVV10, whose gaps are usually too narrow, so the electronic permittivity and the figures that grow with it may be too large. In our tests r²SCAN's ε∞ was 7% above measurement in GaAs, but 29% in Cu₂O, whose band edge has d states.", "Of the 13.8 that the ions add to the mean permittivity, 2.66 comes from the vibration at 129 cm⁻¹ (kinetic energy 71% P and 29% Ba), 2.59 from that at 164 cm⁻¹ (75% P, 12% O and 12% Ba) and 1.19 from that at 181 cm⁻¹ (86% P and 14% Ba). The lowest vibration that adds 0.1 or more is at 10 cm⁻¹ (98% Ba), and adds 0.52. The polar vibrations' mean frequency, weighted by what each adds and taken over inverse squares, is 49 cm⁻¹.", "The lowest optical vibration's kinetic energy is 98% Ba, and the highest one's 97% O.", "The lowest frequency is too near zero to tell whether the crystal would distort, since for such a vibration a real one under 20 cm⁻¹ can't be told from an imaginary one."]}, "run_times": {"this_property": ["r²SCAN+rVV10 finite-difference Γ-point phonons with their ground state (18 atoms, 48 k-points): 3.9 min on 16 vCPUs (AMD EPYC).", "r²SCAN DFPT permittivity and Born charges with their ground state (18 atoms, 48 k-points, further k-points of its own for the field's response): 54 s on 16 vCPUs (AMD EPYC).", "Together these used 76 vCPU-minutes."]}}